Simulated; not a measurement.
{"material": "R3m NiS(11-20) on Pm-3m HfRu(110)", "family": "joints between two conductors", "design": {"substrate": "HfRu", "film": "NiS", "fit": 1}, "method": "One abrupt interface between two stoichiometric slabs in vacuum, at 0 K, with the film strained to the substrate. Indices are on the axes of each space group's standard setting. Each crystal was relaxed beforehand in r²SCAN+rVV10 in VASP. The learned potential PET-MAD ranked its faces and endings, and with D3 chose the arrangement, and but for magnetic metals and some other magnets set the film's thinning and inner displacements and each slab's far face, which DFT holds as they are. r²SCAN+rVV10 in our DFT code (PAW, 480 eV, dipole correction) relaxed up to 6 Å on each side of the interface, and the same atoms of each slab alone, for up to three pairs of endings. The values are those of the pair whose joined cell has the lowest energy in that DFT, once their unlike far faces are allowed for. The joined cells have the same atoms, and what one far face costs more than another is taken from single points of the same method, on slabs as wide as one repeat of the ending, which have those far faces, as the potential relaxed them, under the same top.", "check_against_measurements": {"summary": "The works were compared with published values for 30 pairs. The 6 pairs of solid elements, whose values rest on estimated surface energies, were 0.27 J/m² off (root mean square), but the 24 of a metal on a carbide, nitride or boride, mostly measured as liquid drops and then raised by 28% (the median by which the solid metals' calculated surface energies exceed their liquids' measured surface tensions), were 1.3 J/m² too high on average, and their differences hardly beat predicting none (1.15 against 1.26 J/m²). The work functions of 41 faces, nearly all of elements, were 0.31 eV off, and 0.11 eV too low on average. Works between other compounds, and the distance, are unchecked. About a fifth of the library was added after this comparison: most of its magnets, ordered alloys and semimetals, every crystal of over 24 atoms, and those with Pr, Nd or a noble gas.", "properties": {"work of separation": {"bar": "missed, with an error in a change of 1.18 J/m², against a bar of 0.45 and 1.44 for predicting no change", "least_change_taken_as_resolved": "1.45 J/m²"}, "contact potential": {"bar": "missed, with an error in a change of 0.41 eV, against a bar of 0.30 and 0.82 for predicting no change", "least_change_taken_as_resolved": "0.45 eV"}}}, "warnings": ["Nothing tests how far the two crystals would react in time, or whether this interface could be grown. Other faces, endings or oxygen contents can give very different values."], "caution": "Some of these results are doubtful; see the notes after them.", "substrate": {"formula": "HfRu", "space_group": "Pm-3m", "lattice_lengths_A": [3.219, 3.219, 3.219], "face": "(110)", "cells_in_the_ending": 1, "outer_planes_before_relaxing": "HfRu, HfRu at 2.3 Å", "on_the_relaxed_bare_face": "each element's outermost atom lies at a depth of 0.0 Å for Hf and 0.2 Å for Ru", "bare_work_function_eV": 4.48}, "film": {"formula": "NiS", "space_group": "R3m", "lattice_lengths_A": [9.471, 9.471, 3.118], "face": "(11-20)", "cells_in_the_ending": 1, "outer_planes_before_relaxing": "NiS, Ni at 1.2 Å, S at 1.6 Å", "on_the_relaxed_bare_face": "each element's outermost atom lies at a depth of 0.0 Å for S and 0.8 Å for Ni", "note": "The lattice lengths are the unstrained crystal's, and the bare levels the strained film's.", "bare_work_function_eV": 5.37}, "fit": "6 cells of NiS(11-20) on 7 of HfRu(110), with [1-10-1] along [1-11], in 102.6 Å² and 192 atoms; the film is strained by +0.8% and −0.4% in the plane and +0.0% along its normal", "values": {"work_of_separation_J_per_m2": 2.97, "shortest_distance_across_A": 2.26, "contact_potential_eV": 0.89}, "standard_errors": {}, "definitions": {"work_of_separation_J_per_m2": "The energy to part the interface into two relaxed slabs, with the film still strained.", "shortest_distance_across_A": "The shortest distance between an atom of the substrate and one of the film.", "contact_potential_eV": "The film's work function less the substrate's, on the bare faces that join."}, "search": ["the learned potential PET-MAD, with D3's dispersion, relaxed 30 placings of 3 pairs of endings, and has a work of separation of 3.18 J/m² for this one", "HfRu ends, before relaxing and in one cell of its face, in HfRu, HfRu at 2.3 Å", "NiS ends, before relaxing and in one cell of its face, in NiS, Ni at 1.2 Å, S at 1.6 Å"], "other_endings": ["in the same DFT with NiS ending in S, Ni at 0.3 Å, NiS at 1.6 Å, Ni at 2.8 Å, which ranks 0.09 J/m² behind: contact potential +0.93 eV and work of separation 2.94 J/m², with a bare work function of 5.41 eV for NiS and S–Ru nearest across (its joined cell's furthest atom, of Ni, moved 1.26 Å; less sure, for a rearranged joined cell)", "in the same DFT with NiS ending in Ni, S at 0.3 Å, S at 1.9 Å, Ni at 2.2 Å, which ranks 0.17 J/m² behind: contact potential +1.19 eV and work of separation 3.03 J/m², with a bare work function of 5.67 eV for NiS and S–Ru nearest across (its joined cell's furthest atom, of Ni, moved 1.70 Å; less sure, for a rearranged joined cell and a rearranged bare slab)"], "bonding": "shortest distance across 2.26 Å (S–Ru, the film's atom first); contacts within 1.17 times their covalent radii and 0.7 Å of both atoms' shortest: S–Ru 5.8 per nm² at 2.26–2.38 Å, Ni–Ru 7.8 per nm² at 2.53–2.91 Å, S–Hf 10.7 per nm² at 2.55–3.26 Å, Ni–Hf 14.6 per nm² at 2.57–3.31 Å", "structure": {"cell_A": [[3.219, 4.553, 0.0], [-16.097, 9.106, 0.0], [0.0, 0.0, 40.32]], "symbols": "Hf Ru Hf Ru Hf Ru Hf Ru Hf Ru Hf Ru Hf Ru Hf Ru Hf Ru Hf Ru Hf Ru Hf Ru Hf Ru Hf Ru Hf Ru Hf Ru Hf Ru Hf Ru Hf Ru Hf Ru Hf Ru Hf Ru Hf Ru Hf Ru Hf Ru Hf Ru Hf Ru Hf Ru Hf Ru Hf Ru Hf Ru Hf Ru Hf Ru Hf Ru Hf Ru Hf Ru Hf Ru Hf Ru Hf Ru Hf Ru Hf Ru Hf Ru Ni S S Ni Ni S Ni S S Ni Ni S Ni S S Ni Ni S Ni S S Ni Ni S Ni S S Ni Ni S Ni S S Ni Ni S Ni S S Ni Ni S Ni S S Ni Ni S Ni S S Ni Ni S Ni S S Ni Ni S Ni S S Ni Ni S Ni S S Ni Ni S Ni S S Ni Ni S Ni S S Ni Ni S Ni S S Ni Ni S Ni S S Ni Ni S Ni S S Ni Ni S Ni S S Ni Ni S", "substrate_atoms": 84, "positions_from_the_learned_potential_A": [[-12.87, 11.38, 7.11], [-11.26, 9.1, 7.33], [-12.87, 9.1, 9.4], [-11.27, 11.38, 9.45], [-12.88, 11.38, 11.73], [-11.27, 9.11, 11.73], [-12.88, 9.11, 14.02], [-11.27, 11.39, 13.99], [-12.87, 11.43, 16.31], [-11.28, 9.1, 16.31], [-12.87, 9.14, 18.66], [-11.27, 11.39, 18.38], [-9.65, 11.38, 7.11], [-8.04, 9.1, 7.33], [-9.65, 9.1, 9.4], [-11.27, 6.83, 9.45], [-9.66, 11.38, 11.73], [-8.05, 9.11, 11.73], [-9.66, 9.1, 14.02], [-11.27, 6.82, 14.0], [-9.68, 11.37, 16.31], [-8.06, 9.07, 16.31], [-9.7, 9.07, 18.71], [-11.33, 6.76, 18.4], [-6.43, 6.83, 7.11], [-4.82, 4.55, 7.33], [-6.44, 4.55, 9.4], [-4.83, 6.83, 9.45], [-6.44, 6.83, 11.73], [-4.83, 4.55, 11.73], [-6.45, 4.55, 14.02], [-4.84, 6.83, 14.0], [-6.45, 6.83, 16.31], [-4.83, 4.55, 16.29], [-6.39, 4.58, 18.75], [-4.81, 6.75, 18.43], [-9.65, 6.83, 7.11], [-4.82, 9.1, 7.33], [-6.44, 9.1, 9.4], [-8.05, 6.83, 9.45], [-9.66, 6.83, 11.73], [-4.83, 9.11, 11.73], [-6.45, 9.1, 14.02], [-8.05, 6.82, 14.0], [-9.69, 6.79, 16.3], [-4.83, 9.1, 16.35], [-6.53, 9.1, 18.79], [-8.1, 6.83, 18.44], [-3.21, 6.83, 7.11], [-1.6, 4.55, 7.33], [-3.22, 4.55, 9.4], [-1.61, 6.83, 9.45], [-3.22, 6.83, 11.73], [-1.61, 4.55, 11.73], [-3.22, 4.56, 14.0], [-1.61, 6.83, 14.0], [-3.22, 6.84, 16.3], [-1.6, 4.55, 16.3], [-3.21, 4.48, 18.61], [-1.58, 6.87, 18.43], [0.01, 2.28, 7.11], [-14.48, 9.1, 7.33], [-16.09, 9.1, 9.4], [-14.49, 11.38, 9.45], [0.0, 2.28, 11.73], [-14.49, 9.11, 11.73], [0.0, 0.01, 14.01], [1.61, 2.29, 14.0], [0.03, 2.3, 16.28], [-14.49, 9.14, 16.33], [-16.04, 9.13, 18.81], [1.67, 2.4, 18.42], [-3.21, 2.28, 7.11], [1.62, 4.55, 7.33], [0.0, 4.55, 9.4], [-1.61, 2.27, 9.45], [-3.22, 2.28, 11.73], [1.61, 4.55, 11.73], [0.01, 4.56, 14.0], [-1.61, 2.28, 13.99], [-3.22, 2.27, 16.27], [1.62, 4.6, 16.29], [0.07, 4.59, 18.73], [-1.54, 2.27, 18.41], [-9.95, 11.99, 32.56], [-13.28, 9.46, 33.21], [-9.9, 9.96, 31.66], [-10.25, 7.77, 31.26], [-10.66, 11.47, 30.0], [-12.09, 8.22, 29.97], [-10.13, 7.78, 28.76], [-10.05, 10.07, 28.41], [-12.74, 8.94, 26.86], [-9.58, 11.16, 26.52], [-11.22, 8.13, 25.26], [-9.33, 9.34, 25.27], [-9.53, 11.21, 24.03], [-12.75, 8.93, 23.58], [-10.16, 10.13, 22.23], [-9.72, 8.01, 21.62], [-10.55, 11.68, 20.77], [-11.64, 7.88, 20.49], [-7.81, 9.71, 32.56], [-11.13, 7.18, 33.21], [-7.76, 7.68, 31.66], [-8.1, 5.5, 31.26], [-8.52, 9.19, 30.0], [-9.94, 5.94, 29.97], [-7.98, 5.51, 28.76], [-7.91, 7.8, 28.41], [-10.59, 6.66, 26.86], [-7.43, 8.88, 26.52], [-9.05, 5.86, 25.28], [-7.22, 7.09, 25.24], [-7.39, 9.01, 24.02], [-10.45, 6.75, 23.69], [-7.64, 8.58, 21.87], [-7.61, 4.85, 21.78], [-8.53, 10.18, 20.74], [-8.81, 6.25, 20.57], [-5.66, 7.44, 32.56], [-5.76, 9.46, 33.21], [-5.61, 5.41, 31.66], [-2.74, 7.77, 31.26], [-6.37, 6.92, 30.0], [-4.57, 8.22, 29.97], [-2.62, 7.78, 28.76], [-5.76, 5.52, 28.41], [-5.22, 8.94, 26.86], [-5.28, 6.6, 26.52], [-3.68, 8.1, 25.3], [-5.06, 4.76, 25.3], [-5.28, 6.68, 24.13], [-5.14, 8.89, 23.74], [-5.89, 5.85, 22.31], [-2.65, 7.48, 21.66], [-6.65, 6.96, 20.63], [-4.55, 7.73, 20.47], [-3.51, 5.16, 32.56], [-3.62, 7.18, 33.21], [-3.46, 3.13, 31.66], [-0.59, 5.5, 31.26], [-4.23, 4.64, 30.0], [-2.43, 5.94, 29.97], [-0.47, 5.51, 28.76], [-3.61, 3.24, 28.41], [-3.08, 6.66, 26.86], [-3.14, 4.33, 26.52], [-1.55, 5.75, 25.22], [-2.96, 2.45, 25.24], [-3.21, 4.35, 24.02], [-3.0, 6.63, 23.7], [-3.87, 3.73, 21.98], [-0.44, 4.5, 21.53], [-4.31, 5.53, 20.88], [-1.9, 5.75, 20.46], [-1.37, 2.88, 32.56], [-1.47, 4.9, 33.21], [-1.32, 0.85, 31.66], [1.55, 3.22, 31.26], [-2.08, 2.36, 30.0], [-0.28, 3.67, 29.97], [1.68, 3.23, 28.76], [-1.47, 0.97, 28.41], [-0.93, 4.38, 26.86], [-0.99, 2.05, 26.52], [0.53, 3.49, 25.24], [2.42, 4.7, 25.29], [-1.06, 1.94, 24.03], [-1.03, 4.14, 23.62], [1.32, 5.42, 22.22], [1.87, 3.55, 21.0], [-2.98, 2.22, 20.66], [-0.88, 2.7, 20.51], [-15.32, 9.71, 32.56], [0.68, 2.63, 33.21], [-12.05, 12.23, 31.66], [-12.4, 10.05, 31.26], [-16.03, 9.19, 30.0], [-14.23, 10.5, 29.97], [-12.28, 10.06, 28.76], [-12.2, 12.35, 28.41], [1.21, 2.11, 26.86], [-14.94, 8.88, 26.52], [-13.38, 10.35, 25.23], [-11.51, 11.59, 25.23], [-14.99, 8.89, 23.98], [1.22, 2.03, 23.66], [-12.23, 12.52, 21.93], [-12.21, 10.02, 21.63], [0.12, 0.97, 21.47], [-14.1, 10.47, 20.5]], "relaxed_positions_A": [[-12.87, 11.38, 7.11], [-11.26, 9.1, 7.33], [-12.87, 9.1, 9.4], [-11.27, 11.38, 9.45], [-12.88, 11.38, 11.73], [-11.27, 9.11, 11.73], [-12.88, 9.11, 14.02], [-11.27, 11.38, 13.98], [-12.86, 11.41, 16.3], [-11.28, 9.08, 16.27], [-12.86, 9.14, 18.66], [-11.25, 11.39, 18.37], [-9.65, 11.38, 7.11], [-8.04, 9.1, 7.33], [-9.65, 9.1, 9.4], [-11.27, 6.83, 9.45], [-9.66, 11.38, 11.73], [-8.05, 9.11, 11.73], [-9.66, 9.1, 14.02], [-11.27, 6.82, 13.98], [-9.67, 11.37, 16.3], [-8.06, 9.07, 16.29], [-9.71, 9.04, 18.68], [-11.33, 6.72, 18.4], [-6.43, 6.83, 7.11], [-4.82, 4.55, 7.33], [-6.44, 4.55, 9.4], [-4.83, 6.83, 9.45], [-6.44, 6.83, 11.73], [-4.83, 4.55, 11.73], [-6.44, 4.56, 14.01], [-4.83, 6.83, 13.99], [-6.44, 6.84, 16.3], [-4.83, 4.55, 16.27], [-6.39, 4.6, 18.69], [-4.76, 6.76, 18.41], [-9.65, 6.83, 7.11], [-4.82, 9.1, 7.33], [-6.44, 9.1, 9.4], [-8.05, 6.83, 9.45], [-9.66, 6.83, 11.73], [-4.83, 9.11, 11.73], [-6.44, 9.1, 14.01], [-8.05, 6.82, 13.99], [-9.68, 6.79, 16.28], [-4.83, 9.1, 16.29], [-6.54, 9.08, 18.79], [-8.1, 6.83, 18.42], [-3.21, 6.83, 7.11], [-1.6, 4.55, 7.33], [-3.22, 4.55, 9.4], [-1.61, 6.83, 9.45], [-3.22, 6.83, 11.73], [-1.61, 4.55, 11.73], [-3.22, 4.55, 14.0], [-1.61, 6.83, 13.98], [-3.21, 6.84, 16.26], [-1.6, 4.55, 16.28], [-3.22, 4.48, 18.58], [-1.62, 6.93, 18.44], [0.01, 2.28, 7.11], [-14.48, 9.1, 7.33], [-16.09, 9.1, 9.4], [-14.49, 11.38, 9.45], [0.0, 2.28, 11.73], [-14.49, 9.11, 11.73], [0.01, 0.0, 14.01], [1.62, 2.28, 13.98], [0.03, 2.28, 16.27], [-14.47, 9.13, 16.28], [-16.05, 9.11, 18.77], [1.67, 2.41, 18.42], [-3.21, 2.28, 7.11], [1.62, 4.55, 7.33], [0.0, 4.55, 9.4], [-1.61, 2.27, 9.45], [-3.22, 2.28, 11.73], [1.61, 4.55, 11.73], [0.01, 4.55, 14.01], [-1.61, 2.28, 13.98], [-3.22, 2.26, 16.27], [1.62, 4.57, 16.27], [0.07, 4.6, 18.71], [-1.52, 2.24, 18.41], [-9.97, 12.0, 32.56], [-13.29, 9.46, 33.21], [-9.92, 9.96, 31.66], [-10.26, 7.78, 31.26], [-10.68, 11.48, 30.0], [-12.1, 8.23, 29.97], [-10.14, 7.79, 28.76], [-10.07, 10.08, 28.41], [-12.75, 8.94, 26.86], [-9.59, 11.16, 26.52], [-11.23, 8.14, 25.27], [-9.34, 9.35, 25.27], [-9.54, 11.22, 24.05], [-12.77, 8.93, 23.6], [-10.21, 10.14, 22.28], [-9.74, 7.98, 21.68], [-10.55, 11.7, 20.79], [-11.65, 7.84, 20.48], [-7.82, 9.72, 32.56], [-11.14, 7.18, 33.21], [-7.77, 7.69, 31.66], [-8.12, 5.5, 31.26], [-8.53, 9.2, 30.0], [-9.95, 5.95, 29.97], [-8.0, 5.51, 28.76], [-7.92, 7.8, 28.41], [-10.6, 6.66, 26.86], [-7.44, 8.89, 26.52], [-9.06, 5.86, 25.27], [-7.24, 7.1, 25.22], [-7.39, 9.02, 24.01], [-10.44, 6.77, 23.67], [-7.65, 8.59, 21.82], [-7.6, 4.86, 21.75], [-8.67, 10.16, 20.75], [-8.82, 6.27, 20.54], [-5.67, 7.44, 32.56], [-5.78, 9.46, 33.21], [-5.62, 5.41, 31.66], [-2.75, 7.78, 31.26], [-6.38, 6.92, 30.0], [-4.59, 8.23, 29.97], [-2.63, 7.79, 28.76], [-5.77, 5.52, 28.41], [-5.24, 8.94, 26.86], [-5.3, 6.61, 26.52], [-3.68, 8.1, 25.29], [-5.07, 4.76, 25.3], [-5.29, 6.69, 24.13], [-5.14, 8.9, 23.73], [-5.87, 5.83, 22.3], [-2.65, 7.45, 21.65], [-6.63, 6.92, 20.62], [-4.54, 7.74, 20.47], [-3.53, 5.17, 32.56], [-3.63, 7.18, 33.21], [-3.48, 3.13, 31.66], [-0.61, 5.5, 31.26], [-4.24, 4.65, 30.0], [-2.44, 5.95, 29.97], [-0.48, 5.51, 28.76], [-3.63, 3.25, 28.41], [-3.09, 6.66, 26.86], [-3.15, 4.33, 26.52], [-1.57, 5.77, 25.23], [-2.98, 2.45, 25.26], [-3.22, 4.33, 24.03], [-3.01, 6.6, 23.69], [-3.88, 3.74, 21.98], [-0.46, 4.53, 21.56], [-4.24, 5.57, 20.88], [-1.89, 5.74, 20.43], [-1.38, 2.89, 32.56], [-1.48, 4.91, 33.21], [-1.33, 0.86, 31.66], [1.54, 3.23, 31.26], [-2.09, 2.37, 30.0], [-0.29, 3.67, 29.97], [1.66, 3.24, 28.76], [-1.48, 0.97, 28.41], [-0.95, 4.39, 26.86], [-1.0, 2.06, 26.52], [0.52, 3.48, 25.24], [2.4, 4.7, 25.28], [-1.09, 1.96, 24.03], [-1.03, 4.15, 23.63], [1.3, 5.47, 22.22], [1.9, 3.57, 20.98], [-2.96, 2.21, 20.65], [-0.84, 2.74, 20.5], [-15.33, 9.72, 32.56], [0.66, 2.63, 33.21], [-12.06, 12.24, 31.66], [-12.41, 10.05, 31.26], [-16.04, 9.2, 30.0], [-14.25, 10.5, 29.97], [-12.29, 10.06, 28.76], [-12.21, 12.35, 28.41], [1.2, 2.11, 26.86], [-14.95, 8.89, 26.52], [-13.41, 10.36, 25.25], [-11.53, 11.6, 25.24], [-15.0, 8.89, 24.0], [1.2, 2.02, 23.64], [-12.24, 12.52, 21.94], [-12.28, 10.2, 21.7], [0.1, 0.98, 21.46], [-14.12, 10.47, 20.47]], "largest_force_eV_per_A": 0.055}, "notes_on_the_results": {"warnings": ["The joined cell has rearranged, moving an atom of Ni in NiS by 1.3 Å, and another search could end elsewhere.", "The comparison with measurements ranked the pairs of endings by their works of separation less the learned potential's costs of cutting their faces, and wasn't repeated with this ranking."]}, "run_times": ["structure search with the learned potential PET-MAD and D3 (192 atoms): 510 s on 16 vCPUs (AMD EPYC).", "r²SCAN+rVV10 relaxation of a slab in our DFT code, 7 runs (84 to 192 atoms): 300 to 3,101 s each on 16 vCPUs (Intel Xeon).", "r²SCAN+rVV10 single point of a slab in our DFT code, 3 runs (192 atoms): 276 to 505 s each on 60 vCPUs (AMD EPYC, Intel Xeon).", "r²SCAN+rVV10 single point of a slab in our DFT code, 4 runs (84 to 108 atoms): 159 to 366 s each on 16 vCPUs (Intel Xeon).", "r²SCAN+rVV10 single points of two or three slabs that differ in their far faces, for the ranking, in our DFT code, 2 runs (18 to 24 atoms): 66 to 74 s each on 16 vCPUs (Intel Xeon)."]}